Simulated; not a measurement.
{"formula": "Ti2Ni2Pt2ZnAl", "space_group": "P-4m2", "property": "optical response and colour of a metal", "method": {"name": "r²SCAN", "program": "dft", "known_error": "In our tests on 21 metals, its reflectance near 633 nm missed the measured one by 4 percentage points in the median, but by 19 to 28 in copper, TiN and AuAl₂, and in an earlier test by 38 in VN."}, "notes": ["The spectrum is that of independent particles, without local fields or spin–orbit coupling. The free electrons' damping isn't calculated, but taken as 0.1 eV. The transitions between bands are smeared by 0.1 eV, and their lifetimes, which would smooth peaks and dips, are left out.", "A reflectance is a flat surface's at normal incidence, and the colour is that of its mirror reflection in daylight. They and ε are means over polarisations. The film is free-standing and has that mean ε, and the sunlight is AM1.5G. The sphere is far smaller than the wavelength, and a value for a range is a mean over photon energy. The dip is the lowest clear local minimum from 390 to 750 nm, and its place is only rough.", "The lowest plasmon is taken as the first energy at which ε₁ rises through zero with an ε₂ under 2, or under 5 if that zero is sharp. The strongest peak of energy loss can lie far higher. Over 8 eV ε₁ often grazes zero, so the plasmon can be many eV wide, and another zero could have counted. Its energy hasn't been tested against measurement."], "values": {"unscreened_plasma_energy_of_free_electrons_eV": 4.11, "polarisation_of_plasmon_and_onset": "none, as they are those of the mean ε", "lowest_plasmon_eV": 15.39, "interband_onset_eV": null, "reflectance_percent": {"450 nm": 49, "550 nm": 49, "633 nm": 47, "650 nm": 46}, "permittivity_at_633_nm": {"ε1": 8.4, "ε2": 18}, "dip_in_reflectance": {"wavelength_nm": 490, "reflectance_percent": 45}, "interband_ε2": {"0.5 eV": 55, "0.75 eV": 52, "1 eV": 20, "1.25 eV": 13, "1.5 eV": 18, "2 eV": 19, "3 eV": 19, "5 eV": 7.4}, "colour_CIELAB": {"L*": 75, "a*": 2, "b*": 0, "C*": 2}, "sunlight_absorbed_by_an_opaque_piece_percent": 46, "daylight_through_a_10_nm_film_percent": 24, "width_of_hyperbolic_range_eV": 0.0, "absorption_of_a_small_sphere_in_water_um2_per_um3": {"400 to 700 nm": 12, "700 to 1350 nm": 7.0}, "mean_interband_ε2_from_800_to_2500_nm": 29}, "structure": {"cell": {"a": 4.278, "c": 6.033}, "sites": [["Ti", "1a", 0, 0, 0], ["Ti", "1c", 0.5, 0.5, 0.5], ["Ni", "2g", 0, 0.5, 0.2472], ["Pt", "2g", 0, 0.5, 0.7428], ["Zn", "1b", 0.5, 0.5, 0], ["Al", "1d", 0, 0, 0.5]], "relaxed_in": "r²SCAN", "starting_structure": "a calculated one from the Open Quantum Materials Database"}, "ground_state": {"method": "r²SCAN", "program": "dft", "energy_above_hull_meV_per_atom": 30, "magnetic_order": "none"}, "notes_on_the_results": {"notes": ["The mean ε₁ first rises through zero at 1.26 eV, but with an ε₂ of 14 that is too damped to count as a plasmon. The lowest zero that is sharp, or has little loss, is the plasmon at 15.39 eV.", "Up to 8 eV, the mean ε₂ of the transitions between bands has local peaks of 20 at 2.1 eV, 20 at 2.9 eV and 11 at 5.8 eV. It is already over 1 at 0.3 eV, the lowest energy that is looked at, so no onset is given. A clear window, in which it stays under 1 just above the plasmon, is looked for only where the plasmon lies under 5 eV.", "Between 0.5 and 5 eV, a small sphere of it in water absorbs with its most prominent peak at 4.69 eV, where its cross-section for each volume is 62 μm² per μm³ and ε is −1.4 + 7.4i for the polarisation that absorbs most. The sphere's plasmon needs ε₁ near −3.5 and a small ε₂.", "From 4.85 eV to 4.94 eV, ε₁ is negative for one polarisation and positive for another. But to count as hyperbolic it has to be larger in size than ε₂ in both, and no such range is 0.05 eV wide. Within that stretch it comes nearest at 4.90 eV, where ε is 0.24 + 7.5i across c and −0.23 + 7.1i along c."]}, "run_times": {"this_property": ["r²SCAN single point with independent-particle optics (8 atoms, 490 k-points, 245-point k-mesh for the optics, 122 bands, k·p interpolation between the k-points): 64 s on 4 vCPUs (AMD EPYC)."]}}